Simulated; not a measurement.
{"formula": "LaMg5In7", "space_group": "Imm2", "property": "optical response and colour of a metal", "method": {"name": "r²SCAN", "program": "dft", "known_error": "In our tests on 21 metals, its reflectance near 633 nm missed the measured one by 4 percentage points in the median, but by 19 to 28 in copper, TiN and AuAl₂, and in an earlier test by 38 in VN."}, "notes": ["The spectrum is that of independent particles, without local fields or spin–orbit coupling. The free electrons' damping isn't calculated, but taken as 0.1 eV. The transitions between bands are smeared by 0.1 eV, and their lifetimes, which would smooth peaks and dips, are left out.", "A reflectance is a flat surface's at normal incidence, and the colour is that of its mirror reflection in daylight. They and ε are means over polarisations. The film is free-standing and has that mean ε, and the sunlight is AM1.5G. The sphere is far smaller than the wavelength, and a value for a range is a mean over photon energy. The dip is the lowest clear local minimum from 390 to 750 nm, and its place is only rough.", "r²SCAN misplaces the f levels of La, so the transitions from or to them are unreliable.", "The lowest plasmon is taken as the first energy at which ε₁ rises through zero with an ε₂ under 2, or under 5 if that zero is sharp. The strongest peak of energy loss can lie far higher. Over 8 eV ε₁ often grazes zero, so the plasmon can be many eV wide, and another zero could have counted. Its energy hasn't been tested against measurement."], "values": {"unscreened_plasma_energy_of_free_electrons_eV": 4.71, "least_unscreened_plasma_energy_over_polarisations_eV": 4.46, "polarisation_of_plasmon_and_onset": "none, as they are those of the mean ε", "lowest_plasmon_eV": 11.37, "interband_onset_eV": null, "reflectance_percent": {"450 nm": 75, "550 nm": 75, "633 nm": 74, "650 nm": 74}, "permittivity_at_633_nm": {"ε1": -20, "ε2": 29}, "dip_in_reflectance": {"wavelength_nm": 630, "reflectance_percent": 74}, "interband_ε2": {"0.5 eV": 141, "0.75 eV": 85, "1 eV": 60, "1.25 eV": 48, "1.5 eV": 38, "2 eV": 28, "3 eV": 11, "5 eV": 2.0}, "plasmonic_quality_−ε1/ε2_at_633_nm": 0.69, "colour_CIELAB": {"L*": 89, "a*": 0, "b*": -1, "C*": 1}, "sunlight_absorbed_by_an_opaque_piece_percent": 24, "daylight_through_a_10_nm_film_percent": 14, "width_of_hyperbolic_range_eV": 0.0, "absorption_of_a_small_sphere_in_water_um2_per_um3": {"400 to 700 nm": 9.1, "700 to 1350 nm": 2.7}, "mean_interband_ε2_from_800_to_2500_nm": 68}, "structure": {"cell": {"a": 6.256, "b": 10.294, "c": 9.868}, "sites": [["La", "2a", 0, 0, 0], ["Mg", "2b", 0, 0.5, 0.2629], ["Mg", "8e", 0.248, 0.2521, 0.7485], ["In", "2a", 0, 0, 0.3505], ["In", "2a", 0, 0, 0.6524], ["In", "2b", 0, 0.5, 0.7301], ["In", "4d", 0, 0.3108, 0.494], ["In", "4d", 0, 0.3424, 0.0028]], "relaxed_in": "r²SCAN", "starting_structure": "a calculated one from the Alexandria database"}, "ground_state": {"method": "r²SCAN", "program": "dft", "energy_above_hull_meV_per_atom": 38, "magnetic_order": "none"}, "notes_on_the_results": {"notes": ["The free electrons' plasma energy is 4.71 eV (4.9 along a, 4.8 along b and 4.5 along c). With the transitions between bands, the lowest plasmon lies at 11.37 eV, where the mean ε₁ rises through zero and ε₂, with the free electrons' part, is 0.13.", "The mean ε₂ of the transitions between bands is already over 1 at 0.3 eV, the lowest energy that is looked at, so no onset is given. A clear window, in which it stays under 1 just above the plasmon, is looked for only where the plasmon lies under 5 eV.", "At 633 nm, depending on the polarisation, it reflects 73% along a, 75% along b and 72% along c, a contrast of 3 points.", "The absorption of a small sphere of it in water has no strong, clear peak between 0.5 and 5 eV, but rises to 112 μm² per μm³ by 5 eV. The sphere's plasmon needs ε₁ near −3.5 and a small ε₂."]}, "run_times": {"this_property": ["r²SCAN single point with independent-particle optics (13 atoms, 180 k-points, 90-point k-mesh for the optics, 180 bands, k·p interpolation between the k-points): 3.0 min on 4 vCPUs (AMD EPYC)."]}}